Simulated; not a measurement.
{"material": "TiN(001) on MoN(10−10) (δ-MoN structure)", "family": "metal films on conducting carbides and nitrides", "design": {"metal": "TiN(001)", "substrate": "MoN(10-10)"}, "interface": "TiN(001) on MoN(10−10) (δ-MoN structure)", "metal_structure": "rock salt", "model": "A clean film on a clean face, at 0 K. It is strained to a common cell with at least six of its atoms to a layer, and never to a smaller one or a multiple of that, even where the two lattices match, so it usually meets the face at many different sites. The work of adhesion is the work to part them, or twice the metal's surface energy if that is less. The contact angle follows from it by the Young–Dupré equation.", "method": "r²SCAN+rVV10 with PAW at 450 eV, in the DFT code. The learned potential PET-MAD searched for the face's reconstruction and the film's placing, and DFT relaxed the lowest that it found, with the ceramic's lower half held and the film's outer layers rigid. There is no dipole correction. The metal's surface energy is for the film's own strain, by r²SCAN+rVV10, with its own PAW datasets and a smooth cutoff centred on 510 eV. The crystal was strained in the plane as the film is, and its planes' spacing was relaxed. A slab of eight such planes, with one cell in the plane and so no room to reconstruct, was relaxed, and counted from that crystal. With no strain that method gives 1.77 J/m², against 1.78 at 450 eV in the DFT code. Each material's crystal, the ceramic's surface energy and an insulator's band edges were calculated once beforehand, and aren't among this design's timed runs. The crystals and edges are from the DFT code, and a surface energy whose method isn't given above is from the DFT code.", "check_against_measurements": {"summary": "The work of adhesion was compared with published wetting, mostly read at second hand (Samsonov 1980, Xiao 1996, Nicholas 1998, Frage 2002, and others). Nearly all is of liquid drops, whose works were divided by 0.78, the median ratio of the liquids' measured tensions to the calculated surface energies. Only six pairs on these crystals were scored, too few for a verdict. Changes between Ag, Cu, Co and Ni on TiN were 0.89 J/m² off, against 1.68 for predicting none. The one change of substrate was 2.7 J/m² off, against a single doubtful angle for Co on ZrN, so the least change is supported only for a change of metal. On TiN and TiC, Ag, Cu, Co and Sn came out 0.5 to 1.2 J/m² too high. Pairs that reacted in the laboratory or were disputed were left out, though some are allowed here, such as Co on TiC. The angle was not scored, and the height is unchecked. Those six are all on the rock salt structure. Two that were found later, Cu on Mo₂C and Ag on Ti₂SnC, were missed by 0.1 and 0.2 J/m². The second was calculated to wet fully, so its value is just twice silver's surface energy. The other structures are unchecked, as are films of Sb, Bi and compounds.", "properties": {"work of adhesion": {"bar": "missed, with an error in a change of 1.30 J/m² where at most 0.45 was allowed, on 4 independent changes where 8 were needed", "least_change_taken_as_resolved": "1.5 J/m²"}}}, "warnings": ["The film is perfectly ordered, and none of its elements is let gather at a face. Its contact angle is only formal."], "caution": "Some of these results are doubtful; see the notes after them.", "work_of_adhesion_J_per_m2": 2.63, "work_to_part_J_per_m2": 2.63, "work_to_part_before_sides_relax_J_per_m2": 3.12, "work_to_part_by_PET_MAD_J_per_m2": 1.76, "given_back_as_sides_relax_J_per_m2": {"film": 0.38, "ceramic": 0.11}, "contact_angle_degrees": 39, "metal_surface_energy_J_per_m2": 1.48, "ceramic_surface_energy_mean_of_both_faces_J_per_m2": 2.47, "first_layer_above_highest_ceramic_atom_angstrom": 2.07, "first_layer_to_nearest_ceramic_atom": {"N–N": {"least_angstrom": 2.89, "mean_angstrom": 2.9, "film_atoms": 4, "film_atoms_near_the_least": 4, "near_means_within_angstrom": 0.35}, "N–Mo": {"least_angstrom": 2.81, "mean_angstrom": 2.83, "film_atoms": 4, "film_atoms_near_the_least": 4, "near_means_within_angstrom": 0.35}, "Ti–N": {"least_angstrom": 2.0, "mean_angstrom": 2.44, "film_atoms": 4, "film_atoms_near_the_least": 3, "near_means_within_angstrom": 0.35}, "Ti–Mo": {"least_angstrom": 3.39, "mean_angstrom": 3.43, "film_atoms": 4, "film_atoms_near_the_least": 4, "near_means_within_angstrom": 0.35}}, "in_the_top_angstrom_of_a_cell_of_the_bare_face": "3 N and 4 Mo", "area_angstrom2": 32.2, "film_principal_strains": [-0.0421, -0.0578], "angle_as_laid_between_film_shortest_in_plane_bond_and_face_shortest_repeat_degrees": 45.5, "k_mesh": [5, 5, 1], "crystals": ["MoN is indexed in P63mc, with a = 5.723 Å, c = 5.630 Å, as DFT relaxed it. It started from the Crystallography Open Database's entry 1532798, which PET-MAD relaxed first."], "structure_relaxed_by_PET_MAD": {"cell_angstrom": [[0.0, 5.63, 0.0], [-5.723, 0.0, 0.0], [0.0, 0.0, 28.429]], "elements": ["N", "N", "Mo", "Mo", "Mo", "Mo", "N", "N", "N", "N", "Mo", "Mo", "Mo", "Mo", "N", "N", "N", "N", "Mo", "Mo", "Mo", "Mo", "N", "N", "N", "N", "Mo", "Mo", "Mo", "Mo", "N", "N", "Ti", "Ti", "Ti", "Ti", "N", "N", "N", "N", "Ti", "Ti", "Ti", "Ti", "N", "N", "N", "N", "Ti", "Ti", "Ti", "Ti", "N", "N", "N", "N", "Ti", "Ti", "Ti", "Ti", "N", "N", "N", "N"], "positions_angstrom": [[-4.288, 4.186, 5.59], [-1.424, 4.196, 5.5], [-2.812, 2.825, 6.243], [-0.028, 5.572, 6.238], [-0.038, 2.823, 6.262], [-2.816, 5.578, 6.24], [-1.422, 1.383, 5.604], [-4.288, 1.391, 6.772], [-0.004, 4.248, 7.83], [-2.849, 4.162, 7.829], [-4.236, 0.009, 8.526], [-1.493, 0.021, 8.553], [-4.334, 2.782, 8.55], [-1.375, 2.792, 8.59], [0.0, 1.276, 9.42], [-2.862, 1.454, 9.421], [-1.429, 4.188, 10.282], [-4.292, 4.258, 10.259], [-5.649, 2.818, 11.118], [-2.802, 5.616, 11.192], [-2.924, 2.834, 11.19], [-0.061, 5.565, 11.16], [-4.307, 1.364, 11.914], [-1.409, 1.444, 11.912], [-2.859, 4.229, 12.813], [-0.003, 4.232, 14.209], [-1.385, 0.011, 13.485], [-4.341, 0.0, 13.489], [-1.379, 2.83, 13.472], [-4.34, 2.826, 13.469], [-2.862, 1.428, 14.183], [0.001, 1.418, 14.302], [-5.729, 4.24, 16.292], [-8.59, 4.241, 16.612], [-5.729, 7.056, 16.34], [-8.592, 7.056, 16.208], [-4.291, 5.65, 16.48], [-7.167, 5.651, 16.48], [-4.292, 2.83, 16.483], [-7.167, 2.83, 16.48], [-7.154, 5.654, 18.667], [-4.304, 5.654, 18.667], [-7.154, 2.826, 18.667], [-4.304, 2.826, 18.668], [-5.728, 4.24, 18.595], [-8.59, 4.24, 18.634], [-5.728, 7.054, 18.618], [-8.589, 7.055, 18.607], [-5.729, 4.24, 20.816], [-8.59, 4.24, 20.816], [-5.729, 7.055, 20.816], [-8.59, 7.055, 20.816], [-4.298, 5.647, 20.817], [-7.16, 5.647, 20.817], [-4.298, 2.832, 20.817], [-7.16, 2.832, 20.817], [-7.16, 5.647, 22.929], [-4.298, 5.647, 22.929], [-7.16, 2.832, 22.929], [-4.298, 2.832, 22.929], [-5.729, 4.24, 22.929], [-8.59, 4.24, 22.929], [-5.729, 7.055, 22.929], [-8.59, 7.055, 22.929]]}, "structure_relaxed_by_DFT": {"cell_angstrom": [[0.0, 5.63, 0.0], [-5.723, 0.0, 0.0], [0.0, 0.0, 28.429]], "elements": ["N", "N", "Mo", "Mo", "Mo", "Mo", "N", "N", "N", "N", "Mo", "Mo", "Mo", "Mo", "N", "N", "N", "N", "Mo", "Mo", "Mo", "Mo", "N", "N", "N", "N", "Mo", "Mo", "Mo", "Mo", "N", "N", "Ti", "Ti", "Ti", "Ti", "N", "N", "N", "N", "Ti", "Ti", "Ti", "Ti", "N", "N", "N", "N", "Ti", "Ti", "Ti", "Ti", "N", "N", "N", "N", "Ti", "Ti", "Ti", "Ti", "N", "N", "N", "N"], "positions_angstrom": [[-4.288, 4.186, 5.59], [-1.424, 4.196, 5.5], [-2.812, 2.825, 6.243], [-0.028, 5.572, 6.238], [-0.038, 2.823, 6.262], [-2.816, 5.578, 6.24], [-1.422, 1.383, 5.604], [-4.288, 1.391, 6.772], [-0.004, 4.248, 7.83], [-2.849, 4.162, 7.829], [-4.236, 0.009, 8.526], [-1.493, 0.021, 8.553], [-4.334, 2.782, 8.55], [-1.375, 2.792, 8.59], [0.0, 1.276, 9.42], [-2.862, 1.454, 9.421], [-1.422, 4.211, 10.27], [-4.297, 4.23, 10.238], [-5.689, 2.802, 11.105], [-2.842, 5.61, 11.145], [-2.888, 2.812, 11.136], [-0.022, 5.568, 11.148], [-4.295, 1.383, 11.879], [-1.428, 1.411, 11.872], [-2.865, 4.228, 12.705], [-0.01, 4.212, 14.116], [-1.428, -0.002, 13.456], [-4.307, -0.006, 13.464], [-1.435, 2.813, 13.436], [-4.297, 2.825, 13.449], [-2.867, 1.415, 14.138], [-0.007, 1.41, 14.195], [-5.732, 4.225, 16.232], [-8.593, 4.227, 16.334], [-5.73, 7.04, 16.194], [-8.591, 7.042, 16.218], [-4.294, 5.63, 16.271], [-7.167, 5.63, 16.274], [-4.294, 2.821, 16.282], [-7.166, 2.822, 16.279], [-7.158, 5.638, 18.432], [-4.305, 5.638, 18.431], [-7.158, 2.815, 18.433], [-4.304, 2.815, 18.435], [-5.731, 4.226, 18.449], [-8.593, 4.227, 18.436], [-5.731, 7.041, 18.463], [-8.592, 7.041, 18.451], [-5.731, 4.227, 20.629], [-8.593, 4.227, 20.629], [-5.731, 7.042, 20.629], [-8.593, 7.042, 20.629], [-4.3, 5.634, 20.629], [-7.162, 5.634, 20.629], [-4.3, 2.82, 20.629], [-7.162, 2.82, 20.629], [-7.162, 5.634, 22.742], [-4.3, 5.634, 22.742], [-7.162, 2.82, 22.742], [-4.3, 2.82, 22.742], [-5.731, 4.227, 22.742], [-8.593, 4.227, 22.742], [-5.731, 7.042, 22.742], [-8.593, 7.042, 22.742]]}, "notes_on_the_results": {"warnings": ["To fit the cell, the film's area is reduced by over 5%. The metal's surface energy is that strained film's. The comparison with measurements used unstrained ones, so it doesn't test this one.", "The work to part, the contact angle and any cap on the work of adhesion are the strained film's too. A thick film or a drop would shed the strain, and its values would need a less strained cell."]}, "run_times": ["search of a film's placings with PET-MAD (64 atoms): 58 s on 16 vCPUs (AMD EPYC).", "r²SCAN+rVV10 relaxation of a slab, 5 runs (32 to 64 atoms): 27 to 240 s each on 16 vCPUs (AMD EPYC, Intel Xeon).", "r²SCAN+rVV10 relaxation of a metal's crystal and slab, 2 runs (16 atoms): 55 to 81 s each on 16 vCPUs (AMD EPYC, Intel Xeon)."]}